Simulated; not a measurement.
{"formula": "La8RhIrPt2", "space_group": "P2/m", "property": "Mössbauer parameters", "of": {"nucleus": "193Ir"}, "method": {"name": "r²SCAN", "program": "dft", "known_error": "These runs use's own PAW data, which differ from the ground state's."}, "notes": ["Spin–orbit coupling is left out, which can move the gradients at and beside Ir and Pt. In our tests it moved some heavy elements' by next to nothing, and Bi's in Bi₂Se₃ by over half."], "structure": {"cell": {"a": 6.531, "b": 8.722, "c": 6.998, "beta": 91.87}, "sites": [["La", "2m", 0.3779, 0, 0.2502], ["La", "2n", 0.3753, 0.5, 0.2505], ["La", "4o", 0.13, 0.2501, 0.7711], ["Rh", "1a", 0, 0, 0], ["Ir", "1b", 0, 0.5, 0], ["Pt", "2l", 0.5, 0.2496, 0.5]], "relaxed_in": "r²SCAN", "starting_structure": "a calculated one from the Alexandria database"}, "values": {"sites": {"Ir": {"isomer_shift_mm_per_s": 3.57, "quadrupole_splitting_mm_per_s": 4.32, "Vzz_1e21_V_per_m2": 25.9, "asymmetry": 0.71, "Vzz_axis": "along b"}}}, "ground_state": {"method": "r²SCAN", "program": "dft", "energy_above_hull_meV_per_atom": 52, "magnetic_order": "none"}, "notes_on_the_results": {"notes": ["The parameters are for atoms at rest. Velocities are for the γ ray of 73 keV. The splitting has the sign of eQVzz, for the ground level's tabulated quadrupole moment Q of +751 mb (Stone, IAEA, INDC(NDS)-0833, 2021).", "By Löwdin's projections in the DFT code, Ir's d orbitals hold 8.05 electrons, and dxy + dx²−y² − (dxz + dyz)/2 − dz² is +0.01, with z along the axis of Vzz. These counts move charge from anions to cations, so they compare only between sites with like neighbours, and to about 0.03 electron. A positive imbalance makes Vzz more positive, but uneven p orbitals, which aren't counted, often outweigh it.", "The isomer shift is against Ir metal, from the density at the nucleus by a straight line that is fitted to the measured shifts of 7 sites. So few sites make the known error itself unsure, and five of them are complex ions, which we calculated in salts of our own choice."]}, "run_times": {"this_property": ["r²SCAN single point with electric field gradients (12 atoms, 490 k-points): 5.1 min on 4 vCPUs (Intel Xeon).", "r²SCAN single point with electric field gradients on a coarser k-mesh as a check (12 atoms, 224 k-points): 3.9 min on 4 vCPUs (Intel Xeon).", "r²SCAN single point (12 atoms, 224 k-points): 26 s on 16 vCPUs (AMD EPYC).", "Together these used 43 vCPU-minutes."]}}